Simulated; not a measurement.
{"step": "Pt(PF3)2* → Pt(PF3)* + PF3*", "face": "PtSi(011)", "about": "Part of a network of reactions for the thermal atomic layer deposition of PtSi on itself. The slab was cut from the crystal at rev-vdW-DF2's lattice (a = 5.657, b = 3.626, c = 5.967 Å), and is 8.2 Å thick, with its lowest 50% of atoms held and Si outermost. In rev-vdW-DF2 it had the lowest surface energy of 37 endings of 9 low-index faces that aren't polar, each in its smallest cell, at chemical potentials midway between those of the film's equilibria with its two neighbouring solids. In rev-vdW-DF2's tests of this slab with Cl, CO and an adatom, a finer k-mesh than the energies' moved an energy of adsorption by up to 0.02 eV (1.4%), and more held layers by 0.11 eV (9.7%), where the percentages are of those energies' mean size.", "method": "Plane-wave PAW DFT in our DFT code. rev-vdW-DF2 made the structures and vibrations, from starts that learned potentials proposed, and r²SCAN+rVV10, optB88-vdW and RPBE are single points on those structures. optB88-vdW is close kin to rev-vdW-DF2, so their agreement shows little, and RPBE has no dispersion, so it binds large fragments too weakly. A star marks what is adsorbed. Each fragment is alone in its cell on a clean face, where a film that grows is crowded and rough. Energies are electronic, with no zero-point energy unless they say so. The slab is Pt48Si48, with its lowest 48 atoms held, in a cell of 1.58 nm² by 25 Å, with a dipole correction. Its k-mesh is 2×2 shifted for structures and 2×2 shifted for energies, which are extrapolated from a Gaussian smearing of 0.2 eV. Each energy had a search for lower electronic states. rev-vdW-DF2's also tested for a magnet, and the other methods have spin only where it found one. Wavenumbers are with the slab held still, so by the reduced mass the stretch of a bond to one of its atoms is too low, by up to about half where that atom is much the lighter. Reactants and products are each at their lowest found, and apart, from runs that aren't among those timed here. Atoms count as bonded within 1.22 times the sum of their covalent radii plus 0.1 Å, and hollows of different stacking aren't told apart.", "search": "The learned potential PET-MAD began 18 scans and 40 guesses with the bonds half made, and refined the lowest, which it also tried at 24 other places. Another learned potential climbed from 32 copies of the lowest tops. DFT tried 4 of the lowest paths, and a lower one may exist. Moves between sites and conformers are taken to be faster than the step. One calculator jumped between all these structures, which is the likely cause of any warning on its trajectory's energy.", "known_errors": ["Against 15 barriers of small molecules on Ru, Rh, Ir and NiAl, derived from measurements (three are those of functionals that match molecular beams, one of them RPBE), the mean absolute error was 0.41 eV (46% of the mean size) in rev-vdW-DF2, 0.50 (55%) in r²SCAN+rVV10, 0.35 (39%) in optB88-vdW and 0.16 (18%) in RPBE. On average rev-vdW-DF2 put the 7 from the gas 0.56 eV (77%) too low, the 5 splittings on the surface 0.29 eV (31%) too low and the 3 recombinations 0.28 eV (22%) too high. In rev-vdW-DF2, 29 differences between them of over 0.2 eV (0.87 on average) were 58% off, and 86% had the right sign. So rev-vdW-DF2 missed our pass mark (0.2 eV and 25%, with differences under 50% off and 85% right in sign). RPBE met it. Trends between faces are barely tested. No measured case had a halogen, a precursor or a large ligand, or was on Mo or a silicide.", "In all 26 whole reactions that were checked against tabulated enthalpies (of metal halides, carbonyls and RuO₄), all four methods put the way from the gaseous precursor to the film too far uphill, by a mean 1.6 to 1.9 eV a molecule (47% to 57% of the mean size). Their spread doesn't show this error, and how it's shared among the steps is unknown.", "A random 162 steps were searched again on PET-MAD alone, about three times as hard and from another seed. In rev-vdW-DF2 its top was over 0.1 eV lower (about 14% of a typical barrier) in 24, and that much higher in 11. Only 10 of the lower ones were converged saddles that lead to the products, and those were at most 0.5 eV lower.", "As a test of the program alone, VASP made r²SCAN+rVV10 single points on the same structures for 1099 steps of smaller fragments without spin. Its barriers differed from our DFT code's by a mean 0.004 eV (0.6% of their mean size), and by at most 0.03."], "outcome": "The top is a saddle that was converged on DFT's forces, with a negative curvature along its mode. DFT relaxations from its two sides gave the structures before and after it. Those could stop at 0.05 eV/Å, so either may be a shelf and no true minimum.", "top_above_the_reactants_eV": {"rev-vdW-DF2": 0.89, "r²SCAN+rVV10": 1.08, "optB88-vdW": 0.85, "RPBE": 0.93, "range": "0.23 eV, 25% of their mean size (0.23 eV without RPBE)"}, "reaction_energy_eV": {"rev-vdW-DF2": 0.64, "r²SCAN+rVV10": 0.73, "optB88-vdW": 0.64, "RPBE": 0.62, "range": "0.11 eV, 17% of their mean size (0.09 eV without RPBE)", "signs": "agree"}, "rates": {"about": "By transition-state theory, at kT/h over the highest in free energy of the top and the two sides, with no tunnelling, diffusion or count of equivalent paths. Where two fragments meet, a constant is per site, and is to be multiplied by both coverages. The adsorbate's atoms vibrate harmonically on a rigid slab, with imaginary modes and those under 50 cm⁻¹ raised to that, which understates the entropy of what is loosely bound.", "°C": [200, 300, 400], "forward": {"rev-vdW-DF2_zero_point_change_to_the_top_eV": -0.03, "rev-vdW-DF2_prefactor_over_the_top_at_300_°C_per_s": "6.8e+12", "log10_rate_constant_per_s": {"rev-vdW-DF2": [3.6, 5.3, 6.4], "r²SCAN+rVV10": [1.6, 3.6, 5.0], "optB88-vdW": [4.1, 5.6, 6.7], "RPBE": [3.2, 4.9, 6.1], "range": [2.5, 2.0, 1.7], "range_without_RPBE": [2.5, 2.0, 1.7]}}, "backward": {"rev-vdW-DF2_zero_point_change_to_the_top_eV": -0.03, "rev-vdW-DF2_prefactor_over_the_top_at_300_°C_per_s": "9.2e+12", "log10_rate_constant_per_s": {"rev-vdW-DF2": [10.6, 11.0, 11.3], "r²SCAN+rVV10": [9.6, 10.2, 10.7], "optB88-vdW": [11.0, 11.4, 11.7], "RPBE": [10.0, 10.5, 10.9], "range": [1.4, 1.2, 1.0], "range_without_RPBE": [1.4, 1.2, 1.0]}}}, "in_rev-vdW-DF2": {"apart": {"Pt(PF3)2*": "Pt to 2 Pt and 2 Si", "Pt(PF3)*": "Pt to 2 Pt and 2 Si", "PF3*": "P to 1 Pt"}, "along_the_path": {"before": {"eV_against_the_top_on_the_structures_mesh": -0.9, "parting_Pt1–P7_Å": 2.23, "bonded": "Pt to 2 Pt and 2 Si"}, "top": {"eV_against_the_top_on_the_structures_mesh": 0.0, "parting_Pt1–P7_Å": 3.22, "bonded": "Pt to 2 Pt and 2 Si; P to 1 Pt"}, "after": {"eV_against_the_top_on_the_structures_mesh": -0.18, "parting_Pt1–P7_Å": 3.69, "bonded": "Pt to 2 Pt and 2 Si; P to 1 Pt"}}, "at_the_top": {"bonds_to_the_slab_Å": {"Pt1–Si(s)": [2.32, 2.34], "Pt1–Pt(s)": [2.75, 3.01], "P7–Pt(s)": [2.83]}, "own_bonds_Å": {"Pt1–P3": 2.18, "F2–P3": 1.57, "P3–F4": 1.57, "P3–F5": 1.57, "F6–P7": 1.6, "P7–F8": 1.59, "P7–F9": 1.59}, "bader_charge_e": -0.61, "bader_charges_e": {"Pt1": -0.74, "F2": -0.79, "P3": 2.54, "F4": -0.78, "F5": -0.79, "F6": -0.8, "P7": 2.34, "F8": -0.8, "F9": -0.79}, "work_function_eV": {"clean": 5.07, "with_it": 5.2}, "d_band_centre_of_the_bonded_atoms_when_clean_eV": -3.44, "largest_move_of_a_slab_atom_Å": 0.15, "wavenumbers_cm-1": "37i 5 25 29 35 47 57 69 106 110 120 124 190 196 248 295 345 352 354 450 500 742 769 800 839 848 855", "structure_Å": "Pt1 0.00 0.00 1.33; F2 -1.18 1.63 3.88; P3 -0.72 0.22 3.38; F4 0.21 -0.17 4.58; F5 -2.00 -0.60 3.78; F6 3.63 -2.90 2.52; P7 2.43 -2.03 1.91; F8 2.77 -0.72 2.74; F9 1.32 -2.70 2.83; Pt(s) 0.99 -0.29 -1.21; Pt(s) -1.75 0.60 -1.04; Si(s) 0.27 1.90 -0.02; Si(s) -0.99 -1.61 -0.01; Pt(s) 3.11 -2.36 -0.82"}}, "run_times": ["a search for a fragment's poses with the learned potential PET-MAD (105 atoms): 665 s on 16 vCPUs (Intel Xeon).", "a search for a step's saddles with the learned potential PET-MAD (105 atoms): 1,785 s on 16 vCPUs (Intel Xeon).", "rev-vdW-DF2 search for a saddle and its ends in our DFT code, with the learned potential PET-MAD choosing the steps, 2 runs (105 atoms): 400 to 4,418 s each on 16 vCPUs (AMD EPYC).", "rev-vdW-DF2 relaxation of a slab in our DFT code (96 atoms): 43 s on 16 vCPUs (AMD EPYC).", "rev-vdW-DF2 single point on a slab in our DFT code, with a search for lower electronic states, 3 runs (96 to 105 atoms): 25 to 350 s each on 16 vCPUs (AMD EPYC).", "r²SCAN+rVV10 single point on a slab in our DFT code, with a search for lower electronic states, 2 runs (96 to 105 atoms): 137 to 265 s each on 16 vCPUs (AMD EPYC, Intel Xeon).", "optB88-vdW single point on a slab in our DFT code, with a search for lower electronic states, 2 runs (96 to 105 atoms): 41 to 42 s each on 16 vCPUs (AMD EPYC).", "RPBE single point on a slab in our DFT code, with a search for lower electronic states, 2 runs (96 to 105 atoms): 25 to 52 s each on 16 vCPUs (AMD EPYC).", "searches for saddles and their ends with a learned potential, and not DFT (105 atoms): 33 s on one shared H100.", "rev-vdW-DF2 force constants of an adsorbate by finite differences in our DFT code, 2 runs (105 atoms): 729 to 795 s each on 16 vCPUs (AMD EPYC)."]}